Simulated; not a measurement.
{"formula": "Sr6ScCr(BO3)6", "space_group": "R-3", "property": "a calculation that gave no result", "of": {"calculation": "a search for hops corrected by DFT", "settings": {"ion": "Sr", "by": "interstitial", "directions": 1}}, "method": {"name": "a search for hops corrected by DFT, for the crystal as relaxed in r²SCAN+U (U = 1 eV on Cr)", "program": "UPET 0.3.1, and the DFT code"}, "notes": ["The remaining notes are on the crystal's structure and ground state.", "In our tests on oxides, the gap in r²SCAN with a U missed measured ones by 0.5 eV on average, and was about as often too wide as too narrow.", "r²SCAN+U can choose the wrong magnetic order, or give one to a crystal that really has none."], "caution": "The crystal's structure or ground state is in some doubt; see the notes after the results.", "structure": {"cell": {"a": 12.069, "c": 9.062}, "sites": [["Sr", "18f", 0.0409, 0.4722, 0.3053], ["Sc", "3a", 0, 0, 0], ["Cr", "3b", 0, 0, 0.5], ["B", "18f", 0.0559, 0.1887, 0.2361], ["O", "18f", 0.0093, 0.2644, 0.1874], ["O", "18f", 0.0294, 0.8767, 0.1425], ["O", "18f", 0.0463, 0.1575, 0.3846]], "relaxed_in": "r²SCAN+U (U = 1 eV on Cr)", "starting_structure": "a calculated one from the Materials Cloud three-dimensional crystals database, as copied in the data set Massive Atomic Diversity"}, "ground_state": {"method": "r²SCAN+U", "program": "dft", "energy_above_hull_meV_per_atom": 0, "magnetic_order": "ferromagnetic", "kind_of_order_is_decided_in_this_method": false}, "notes_on_the_results": {"notes": ["No barrier is given for interstitial Sr, since DFT didn't settle the saddle in 10 steps from the learned potential's structure. The search ran in the learned potential PET-OMat, in a supercell of 64 atoms that repeats every 9.2 Å, with the crystal's lattice held. The interstitial is made by adding Sr²⁺, against a uniform background charge. As the potential relaxes it in this supercell, without DFT, the interstitial can rest in several forms. Form A is at (0.00, 0.00, 0.40), with 5 O at 2.33 to 2.72 Å, 4 more O at 2.74 Å, 3 B at 2.77 Å and 1 Cr at 2.86 Å (1 atom of Cr has moved 1.9 Å). Form B, which is 0.89 eV higher, is a pair of Sr atoms 2.67 Å apart that share one Sr site. Form C, which is 1.16 eV higher, is a pair of Sr atoms 2.70 Å apart that share one Sr site. In r²SCAN+U, form A is the lowest, and form B is 0.23 eV higher and form C is 0.41 eV higher. Energies are counted from the interstitial's lowest form, and the potential's values, in the same supercell, are in brackets. Those values, all of the potential's other figures below and the lengths of the hops come from structures that the potential relaxed and DFT didn't. The interstitial's hops calculated in r²SCAN+U are one from form B to form C, of 1.55 Å, with its saddle at 0.62 eV (1.40); one from form B to form C, in which 3 atoms move together, by 2.23, 1.46 and 1.25 Å, at 0.81 eV (1.50); one from form B to form C, in which 3 atoms move together, by 2.50, 1.46 and 1.25 Å, at 1.01 eV (1.85); one from form B to form C, in which 3 atoms move together, by 3.01, 1.26 and 1.25 Å, at 1.48 eV (1.62). DFT's steps broke off before they had settled the saddle at 1.48 eV, so that energy is only the last step's, and is no result. The potential's own energies, on structures that it relaxed and DFT didn't, give 1.50 eV in this supercell. Taken as they stand, DFT's give a path along c at 0.81 eV. That figure comes from a run that broke down, so it is no result. The potential's own figures are also in doubt, since the interstitial's forms shift against each other by 0.87 eV between supercells of 64 and 256 atoms. Within one search, any second potential only recalculates the energies, with no atom moved, and its figures aren't given here.", "The remaining notes are on the crystal's structure and ground state.", "The magnetic order is undecided, since the lowest states are too close to rank with confidence. The spins lie 7.6 Å or more apart and hardly couple, so they would be paramagnetic at all but the lowest temperatures."]}, "run_times": {"this_calculation": ["The learned potential PET-OMat, relaxations and nudged elastic bands for an interstitial's hops, then single points of the smaller cell in MACE-MPA-0 (65 atoms, at least 15 paths, minima and saddles relaxed again with 257 atoms): 76 min on 16 vCPUs (Intel Xeon).", "The learned potential PET-OMat, finite-difference Hessian to precondition DFT's steps, 7 runs (65 atoms): 40 to 49 s each on 4 vCPUs (AMD EPYC), summing to 5.2 min.", "r²SCAN+U single point, 31 runs (65 atoms, 1 k-point, spin-polarised, charged cell): 22 to 35 s each on 4 vCPUs, summing to 15 min.", "Together these used 22 vCPU-hours."]}}